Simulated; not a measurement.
{"formula": "Ti3Mn2Al", "space_group": "P4/mmm", "property": "electric field gradients and quadrupole couplings", "method": {"name": "r²SCAN", "program": "dft", "known_error": "In our tests on 74 crystals, 83 quadrupole couplings of various elements lay typically 10% from the measured ones, and within 25% four times in five, though small ones can be far off."}, "notes": ["The gradients are for atoms at rest. Vzz is the tensor's principal value of largest size. A coupling is the size of eQVzz/h, for the isotope's tabulated quadrupole moment Q (Stone, IAEA, INDC(NDS)-0833, 2021). A site's number counts its element's sites in the structure's order."], "caution": "Some of these results are doubtful; see the notes after them.", "values": {"sites": {"Ti1": {"Vzz_1e21_V_per_m2": -1.55, "asymmetry": 0.0, "isotope": "49Ti", "quadrupole_coupling_size_MHz": 9.23, "highest_NQR_line_MHz": 1.98}, "Ti2": {"Vzz_1e21_V_per_m2": 2.24, "asymmetry": 0.0, "isotope": "49Ti", "quadrupole_coupling_size_MHz": 13.4, "highest_NQR_line_MHz": 2.86}, "Mn": {"Vzz_1e21_V_per_m2": 2.01, "asymmetry": 0.0, "isotope": "55Mn", "quadrupole_coupling_size_MHz": 16.0, "highest_NQR_line_MHz": 4.8}, "Al": {"Vzz_1e21_V_per_m2": -0.81, "asymmetry": 0.0, "Vzz_axis": "along c (towards a neighbouring Mn)", "isotope": "27Al", "quadrupole_coupling_size_MHz": 2.87, "highest_NQR_line_MHz": 0.862}}}, "structure": {"cell": {"a": 3.039, "c": 9.152}, "sites": [["Ti", "1a", 0, 0, 0], ["Ti", "2g", 0, 0, 0.308], ["Mn", "2h", 0.5, 0.5, 0.1681], ["Al", "1d", 0.5, 0.5, 0.5]], "relaxed_in": "r²SCAN", "starting_structure": "a calculated one from the Open Quantum Materials Database"}, "ground_state": {"method": "r²SCAN", "program": "dft", "energy_above_hull_meV_per_atom": 38, "magnetic_order": "none"}, "notes_on_the_results": {"notes": ["By Löwdin's projections, Al's p orbital along the axis of Vzz holds 0.98 electrons, and the two across it 0.86 each on average. These counts move charge from anions to cations, so they compare only between sites with like neighbours, and to about 0.03 electron. In our tests an imbalance of under 0.2 electron followed the gradient poorly.", "At Ti1, Ti2 and Mn, a coarser mesh of k-points may change the gradient by up to a quarter, or by 0.04 × 10²¹ V/m² where it is small."]}, "run_times": {"this_property": ["r²SCAN single point with electric field gradients (6 atoms, 4,704 k-points): 12 s on 16 vCPUs (AMD EPYC).", "r²SCAN single point with electric field gradients (6 atoms, 2,250 k-points): 19 s on 4 vCPUs (AMD EPYC).", "r²SCAN single point (6 atoms, 1,014 k-points): 13 s on 4 vCPUs (AMD EPYC).", "Together these used 5.3 vCPU-minutes."]}}